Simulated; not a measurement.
{"formula": "Ca2CoF6", "space_group": "P2_1/c", "property": "infrared spectrum", "method": {"name": "r²SCAN+U (U = 2.3 eV on Co), from the harmonic vibrations at Γ and the Born charges, with those charges from Berry phases, and with the electronic permittivity in HSE06", "program": "dft", "known_error": "In our tests of r²SCAN on 200 measured infrared and Raman lines of 41 crystals, half of the frequencies were within 1.6% and nine in ten within 7%, soft ones worst, but no intensity was compared with a measurement; none of those tests was on a magnet."}, "notes": ["In our tests HSE06's electronic permittivity was 5% below the measured one in MnO, and 7 to 25% below PBEsol+U's in four oxides.", "By symmetry, the optical modes are 12Ag + 12Bg, seen in Raman spectra alone; and 14Au + 13Bu, seen in infrared spectra alone.", "Only a few kinds of bond are examined in naming a mode's motion, so it may also stretch others.", "The lines are at their harmonic, transverse frequencies. Stability away from Γ wasn't calculated. Intensities are areas, averaged over directions and for a mole of the formula as it's written. A relative one has the largest as 100, and is null where symmetry forbids the line. Brackets give the direction of the field that is absorbed. Only the main shares of the kinetic energy are given.", "The remaining notes are on the crystal's structure and ground state.", "In our tests on five chlorides and bromides, the gap in r²SCAN with a U was up to 1.5 eV too narrow. We have tested no fluoride, whose gap may be several eV too narrow.", "r²SCAN+U can choose the wrong magnetic order, or give one to a crystal that really has none."], "caution": "The crystal's structure or ground state is in some doubt; see the notes after the results.", "structure": {"cell": {"a": 5.475, "b": 5.779, "c": 8.929, "beta": 118.87}, "sites": [["Ca", "4e", 0.3101, 0.0899, 0.7668], ["Co", "2a", 0, 0, 0], ["F", "4e", 0.0595, 0.085, 0.231], ["F", "4e", 0.2628, 0.7192, 0.0972], ["F", "4e", 0.3577, 0.1741, 0.056]], "relaxed_in": "r²SCAN+U (U = 2.3 eV on Co)", "starting_structure": "a calculated one from the Alexandria database"}, "values": {"infrared_active_lines": 27, "strongest_line_cm-1": 356, "its_intensity_km_per_mol": 392, "total_intensity_km_per_mol": 2237, "highest_polar_longitudinal_frequency_cm-1": 513, "lines": [{"frequency_cm-1": 96, "symmetry": "Au (∥ b)", "relative_intensity": 2, "raman_active": false, "kinetic_energy": "F 45%, Co 30%, Ca 25%", "motion": "shifts CoF₆ groups"}, {"frequency_cm-1": 97, "symmetry": "Bg", "relative_intensity": null, "raman_active": true, "kinetic_energy": "F 78%, Ca 22%", "motion": "turns CoF₆ groups"}, {"frequency_cm-1": 103, "symmetry": "Bu (⊥ b)", "relative_intensity": 6, "raman_active": false, "kinetic_energy": "Co 57%, F 38%", "motion": "shifts CoF₆ groups"}, {"frequency_cm-1": 105, "symmetry": "Ag", "relative_intensity": null, "raman_active": true, "kinetic_energy": "F 68%, Ca 32%", "motion": "turns CoF₆ groups"}, {"frequency_cm-1": 123, "symmetry": "Au (∥ b)", "relative_intensity": 3, "raman_active": false, "kinetic_energy": "Ca 62%, F 22%, Co 16%"}, {"frequency_cm-1": 128, "symmetry": "Bg", "relative_intensity": null, "raman_active": true, "kinetic_energy": "Ca 57%, F 43%"}, {"frequency_cm-1": 130, "symmetry": "Au (∥ b)", "relative_intensity": 0, "raman_active": false, "kinetic_energy": "F 54%, Co 45%", "motion": "shifts CoF₆ groups"}, {"frequency_cm-1": 143, "symmetry": "Ag", "relative_intensity": null, "raman_active": true, "kinetic_energy": "F 56%, Ca 44%"}, {"frequency_cm-1": 163, "symmetry": "Ag", "relative_intensity": null, "raman_active": true, "kinetic_energy": "F 52%, Ca 48%"}, {"frequency_cm-1": 172, "symmetry": "Au (∥ b)", "relative_intensity": 0, "raman_active": false, "kinetic_energy": "F 69%, Co 23%", "motion": "bends CoF₆ groups"}, {"frequency_cm-1": 173, "symmetry": "Bu (⊥ b)", "relative_intensity": 43, "raman_active": false, "kinetic_energy": "Ca 46%, F 40%"}, {"frequency_cm-1": 181, "symmetry": "Bg", "relative_intensity": null, "raman_active": true, "kinetic_energy": "F 73%, Ca 27%"}, {"frequency_cm-1": 191, "symmetry": "Bu (⊥ b)", "relative_intensity": 8, "raman_active": false, "kinetic_energy": "F 52%, Ca 28%, Co 20%", "motion": "bends CoF₆ groups"}, {"frequency_cm-1": 196, "symmetry": "Au (∥ b)", "relative_intensity": 0, "raman_active": false, "kinetic_energy": "F 85%", "motion": "bends CoF₆ groups"}, {"frequency_cm-1": 202, "symmetry": "Au (∥ b)", "relative_intensity": 12, "raman_active": false, "kinetic_energy": "Co 39%, Ca 34%, F 27%"}, {"frequency_cm-1": 203, "symmetry": "Ag", "relative_intensity": null, "raman_active": true, "kinetic_energy": "F 62%, Ca 38%"}, {"frequency_cm-1": 206, "symmetry": "Bu (⊥ b)", "relative_intensity": 30, "raman_active": false, "kinetic_energy": "F 51%, Ca 30%, Co 19%", "motion": "bends CoF₆ groups"}, {"frequency_cm-1": 213, "symmetry": "Bg", "relative_intensity": null, "raman_active": true, "kinetic_energy": "F 90%"}, {"frequency_cm-1": 221, "symmetry": "Bu (⊥ b)", "relative_intensity": 5, "raman_active": false, "kinetic_energy": "F 97%", "motion": "bends CoF₆ groups"}, {"frequency_cm-1": 224, "symmetry": "Bg", "relative_intensity": null, "raman_active": true, "kinetic_energy": "F 87%"}, {"frequency_cm-1": 227, "symmetry": "Ag", "relative_intensity": null, "raman_active": true, "kinetic_energy": "F 95%"}, {"frequency_cm-1": 230, "symmetry": "Ag", "relative_intensity": null, "raman_active": true, "kinetic_energy": "F 89%"}, {"frequency_cm-1": 237, "symmetry": "Au (∥ b)", "relative_intensity": 13, "raman_active": false, "kinetic_energy": "F 62%, Ca 28%"}, {"frequency_cm-1": 243, "symmetry": "Bu (⊥ b)", "relative_intensity": 1, "raman_active": false, "kinetic_energy": "F 56%, Co 32%", "motion": "bends CoF₆ groups"}, {"frequency_cm-1": 245, "symmetry": "Ag", "relative_intensity": null, "raman_active": true, "kinetic_energy": "Ca 70%, F 30%"}, {"frequency_cm-1": 251, "symmetry": "Au (∥ b)", "relative_intensity": 19, "raman_active": false, "kinetic_energy": "F 86%", "motion": "bends CoF₆ groups"}, {"frequency_cm-1": 267, "symmetry": "Bu (⊥ b)", "relative_intensity": 47, "raman_active": false, "kinetic_energy": "F 73%, Co 18%", "motion": "bends CoF₆ groups"}, {"frequency_cm-1": 270, "symmetry": "Bg", "relative_intensity": null, "raman_active": true, "kinetic_energy": "F 86%"}, {"frequency_cm-1": 281, "symmetry": "Bu (⊥ b)", "relative_intensity": 79, "raman_active": false, "kinetic_energy": "F 64%, Ca 33%"}, {"frequency_cm-1": 285, "symmetry": "Bg", "relative_intensity": null, "raman_active": true, "kinetic_energy": "Ca 82%, F 18%"}, {"frequency_cm-1": 287, "symmetry": "Au (∥ b)", "relative_intensity": 7, "raman_active": false, "kinetic_energy": "F 49%, Ca 35%, Co 15%", "motion": "bends CoF₆ groups"}, {"frequency_cm-1": 295, "symmetry": "Ag", "relative_intensity": null, "raman_active": true, "kinetic_energy": "F 77%, Ca 23%"}, {"frequency_cm-1": 296, "symmetry": "Bg", "relative_intensity": null, "raman_active": true, "kinetic_energy": "F 75%, Ca 25%"}, {"frequency_cm-1": 311, "symmetry": "Ag", "relative_intensity": null, "raman_active": true, "kinetic_energy": "F 97%", "motion": "bends CoF₆ groups"}, {"frequency_cm-1": 323, "symmetry": "Au (∥ b)", "relative_intensity": 0, "raman_active": false, "kinetic_energy": "F 72%, Ca 27%"}, {"frequency_cm-1": 324, "symmetry": "Bu (⊥ b)", "relative_intensity": 38, "raman_active": false, "kinetic_energy": "Ca 51%, F 32%, Co 17%"}, {"frequency_cm-1": 326, "symmetry": "Ag", "relative_intensity": null, "raman_active": true, "kinetic_energy": "F 92%", "motion": "stretches Co–F antisymmetrically"}, {"frequency_cm-1": 347, "symmetry": "Bg", "relative_intensity": null, "raman_active": true, "kinetic_energy": "F 80%, Ca 20%"}, {"frequency_cm-1": 349, "symmetry": "Ag", "relative_intensity": null, "raman_active": true, "kinetic_energy": "F 81%, Ca 19%"}, {"frequency_cm-1": 356, "symmetry": "Au (∥ b)", "relative_intensity": 100, "raman_active": false, "kinetic_energy": "F 72%, Ca 23%", "motion": "bends CoF₆ groups"}, {"frequency_cm-1": 358, "symmetry": "Bu (⊥ b)", "relative_intensity": 36, "raman_active": false, "kinetic_energy": "F 80%", "motion": "stretches Co–F antisymmetrically"}, {"frequency_cm-1": 362, "symmetry": "Au (∥ b)", "relative_intensity": 37, "raman_active": false, "kinetic_energy": "F 79%, Co 18%", "motion": "stretches Co–F antisymmetrically"}, {"frequency_cm-1": 362, "symmetry": "Bg", "relative_intensity": null, "raman_active": true, "kinetic_energy": "F 88%"}, {"frequency_cm-1": 388, "symmetry": "Bu (⊥ b)", "relative_intensity": 14, "raman_active": false, "kinetic_energy": "F 92%", "motion": "bends CoF₆ groups"}, {"frequency_cm-1": 392, "symmetry": "Bg", "relative_intensity": null, "raman_active": true, "kinetic_energy": "F 93%", "motion": "bends CoF₆ groups"}, {"frequency_cm-1": 398, "symmetry": "Bu (⊥ b)", "relative_intensity": 32, "raman_active": false, "kinetic_energy": "F 72%, Co 23%", "motion": "stretches Co–F antisymmetrically"}, {"frequency_cm-1": 410, "symmetry": "Au (∥ b)", "relative_intensity": 4, "raman_active": false, "kinetic_energy": "F 70%, Co 27%", "motion": "stretches Co–F antisymmetrically"}, {"frequency_cm-1": 438, "symmetry": "Bu (⊥ b)", "relative_intensity": 33, "raman_active": false, "kinetic_energy": "F 62%, Co 34%", "motion": "stretches Co–F antisymmetrically"}, {"frequency_cm-1": 438, "symmetry": "Ag", "relative_intensity": null, "raman_active": true, "kinetic_energy": "F 99%", "motion": "stretches Co–F symmetrically"}, {"frequency_cm-1": 456, "symmetry": "Au (∥ b)", "relative_intensity": 0, "raman_active": false, "kinetic_energy": "F 63%, Co 35%", "motion": "stretches Co–F antisymmetrically"}, {"frequency_cm-1": 462, "symmetry": "Bg", "relative_intensity": null, "raman_active": true, "kinetic_energy": "F 89%", "motion": "stretches Co–F symmetrically"}]}, "ground_state": {"method": "r²SCAN+U", "program": "dft", "energy_above_hull_meV_per_atom": 81, "magnetic_order": "ferromagnetic", "kind_of_order_is_decided_in_this_method": false}, "notes_on_the_results": {"notes": ["The Born charges, as means over directions and each element's atoms, are 2.36 for Ca, 2.00 for Co and −1.12 for F. A line's dipole needn't follow from the mean Born charges, since their principal values run from −1.55 to −0.70 for F.", "The remaining notes are on the crystal's structure and ground state.", "The magnetic order is undecided, since the lowest states are too close to rank with confidence."]}, "run_times": {"this_property": ["r²SCAN+U finite-difference Γ-point phonons with their ground state (18 atoms, 36 k-points, spin-polarised): 4.5 min on 16 vCPUs (Intel Xeon).", "r²SCAN+U single point with Berry-phase polarisation (18 atoms, 60 k-points, spin-polarised): 44 s on 4 vCPUs (Intel Xeon).", "r²SCAN+U single point with Berry-phase polarisation, 27 runs (18 atoms, 60 k-points, spin-polarised): 25 to 46 s each on 16 vCPUs (Intel Xeon), summing to 14 min.", "HSE06 single point (18 atoms, 12 k-points, spin-polarised): 2.1 min on 16 vCPUs (Intel Xeon).", "HSE06 DFPT permittivity and Born charges with their ground state (18 atoms, 12 k-points, further k-points of its own for the field's response, spin-polarised): 5.9 min on 16 vCPUs (Intel Xeon).", "Together these used 7.3 vCPU-hours."]}}